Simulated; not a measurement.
{"material": "Al in Ti", "family": "solutes and basal stacking faults in ruthenium and titanium", "design": {"metal": "Ti", "solute": "Al"}, "subject": "A solute's effect on the basal stacking fault I₂ of an hcp metal", "method": "The DFT code: r²SCAN with PAW at 420 eV and Gaussian smearing of 0.2 eV, extrapolated to none. Periodic stacks of six basal layers of four atoms, with and without the intrinsic fault I₂, have their atoms relaxed in a fixed cell, on a mesh of 17×17×6 k-points in Ru and 15×15×6 in Ti. A solute's volume comes from the stress in a crystal of 96 atoms, which the learned potential PET-OMat (for Ru) or PET-MAD (for Ti) relaxes first. V, Cr, Mn, Fe and Co are given a starting spin. If that potential finds that a rattle lowers any stack with the solute, all four start from its rattled minima, on a coarser mesh.", "check_against_measurements": {"summary": "No measured slope was found for any hcp metal, so the checks are on others. Five solutes' slopes in Cu and Ag were off by 60% of their size, and the ratio between two pure fcc metals' faults by about 30%. A sixth slope, of Mg in Al (Kritzinger 1967), whose measured change is within its own error, was missed by 36 mJ/m² for each at.%. The one hcp metal with a measured fault, Co, came out with the wrong sign (−75 mJ/m², against 27, Korner 1983), and so isn't offered.", "properties": {"slope of the stacking-fault energy": {"bar": "unchecked", "least_change_taken_as_resolved": "20 mJ/m² per at.%"}}}, "limits": "All is at 0 K. The solute takes the place of a metal atom and lies at random, so it doesn't gather at the fault, and whether it would dissolve or precipitate isn't tested. Each solute has six images of itself two bond lengths away in its layer, with their spins parallel, and the slope is that between 0 and 4.2 at.%. A solute with spin starts from one state in each cell, and no lower one is sought.", "values": [{"property": "volume that one dissolved atom adds", "value": -2.361, "unit": "Å³"}, {"property": "stacking-fault energy of the pure metal", "value": 349.498, "unit": "mJ/m²"}, {"property": "slope of the stacking-fault energy", "value": -15.318, "unit": "mJ/m² per at.%"}], "report": "Ti is hcp here, with a = 2.935 Å, c = 4.637 Å and a bulk modulus of 118 GPa.\nIn the grain, Al (in place of one Ti, 12 neighbours at 2.85–2.91 Å and the next at 4.15) changes the volume by -2.36 Å³, or -14% of one Ti atom's. The learned potential PET-MAD relaxed that cell, and r²SCAN relaxed it further.\nAt 0 K, the intrinsic stacking fault of pure Ti costs 349.5 mJ/m². With Al as a quarter of the first, second or third layer from the fault, it costs 240.1, 265.3 or 351.7. Their mean, 285.7, stands for a random solution of 4.2 at.%, at that solution's own volume, so each at.% changes the fault's energy by -15.32 mJ/m².", "cells": [{"cell": "clean grain", "k_mesh": [5, 5, 4], "energy_eV": -240419.26746947475, "stress_GPa": [[-0.0823, -0.0, 0.0], [-0.0, -0.0823, 0.0], [0.0, 0.0, -0.0944]], "total_site_moment_bohr_magnetons": 0.0, "start_made_by": "the ideal lattice", "start_angstrom": {"symbols": ["Ti", "Ti", "Ti", "Ti", "Ti", "Ti", "Ti", "Ti", "Ti", "Ti", "Ti", "Ti", "Ti", "Ti", "Ti", "Ti", "Ti", "Ti", "Ti", "Ti", "Ti", "Ti", "Ti", "Ti", "Ti", "Ti", "Ti", "Ti", "Ti", "Ti", "Ti", "Ti", "Ti", "Ti", "Ti", "Ti", "Ti", "Ti", "Ti", "Ti", "Ti", "Ti", "Ti", "Ti", "Ti", "Ti", "Ti", "Ti", "Ti", "Ti", "Ti", "Ti", "Ti", "Ti", "Ti", "Ti", "Ti", "Ti", "Ti", "Ti", "Ti", "Ti", "Ti", "Ti", "Ti", "Ti", "Ti", "Ti", "Ti", "Ti", "Ti", "Ti", "Ti", "Ti", "Ti", "Ti", "Ti", "Ti", "Ti", "Ti", "Ti", "Ti", "Ti", "Ti", "Ti", "Ti", "Ti", "Ti", "Ti", "Ti", "Ti", "Ti", "Ti", "Ti", "Ti", "Ti"], "cell": [[11.7404, 0.0, 0.0], [-5.8702, 10.167485, 0.0], [0.0, 0.0, 13.9107]], "positions": [[0.0, 0.0, 0.0], [0.0, 1.694581, 2.31845], [0.0, 0.0, 4.6369], [0.0, 1.694581, 6.95535], [0.0, 0.0, 9.2738], [0.0, 1.694581, 11.59225], [-1.46755, 2.541871, 0.0], [-1.46755, 4.236452, 2.31845], [-1.46755, 2.541871, 4.6369], [-1.46755, 4.236452, 6.95535], [-1.46755, 2.541871, 9.2738], [-1.46755, 4.236452, 11.59225], [-2.9351, 5.083742, 0.0], [-2.9351, 6.778323, 2.31845], [-2.9351, 5.083742, 4.6369], [-2.9351, 6.778323, 6.95535], [-2.9351, 5.083742, 9.2738], [-2.9351, 6.778323, 11.59225], [-4.40265, 7.625613, 0.0], [-4.40265, 9.320194, 2.31845], [-4.40265, 7.625613, 4.6369], [-4.40265, 9.320194, 6.95535], [-4.40265, 7.625613, 9.2738], [-4.40265, 9.320194, 11.59225], [2.9351, 0.0, 0.0], [2.9351, 1.694581, 2.31845], [2.9351, 0.0, 4.6369], [2.9351, 1.694581, 6.95535], [2.9351, 0.0, 9.2738], [2.9351, 1.694581, 11.59225], [1.46755, 2.541871, 0.0], [1.46755, 4.236452, 2.31845], [1.46755, 2.541871, 4.6369], [1.46755, 4.236452, 6.95535], [1.46755, 2.541871, 9.2738], [1.46755, 4.236452, 11.59225], [0.0, 5.083742, 0.0], [0.0, 6.778323, 2.31845], [0.0, 5.083742, 4.6369], [0.0, 6.778323, 6.95535], [0.0, 5.083742, 9.2738], [0.0, 6.778323, 11.59225], [-1.46755, 7.625613, 0.0], [-1.46755, 9.320194, 2.31845], [-1.46755, 7.625613, 4.6369], [-1.46755, 9.320194, 6.95535], [-1.46755, 7.625613, 9.2738], [-1.46755, 9.320194, 11.59225], [5.8702, 0.0, 0.0], [5.8702, 1.694581, 2.31845], [5.8702, 0.0, 4.6369], [5.8702, 1.694581, 6.95535], [5.8702, 0.0, 9.2738], [5.8702, 1.694581, 11.59225], [4.40265, 2.541871, 0.0], [4.40265, 4.236452, 2.31845], [4.40265, 2.541871, 4.6369], [4.40265, 4.236452, 6.95535], [4.40265, 2.541871, 9.2738], [4.40265, 4.236452, 11.59225], [2.9351, 5.083742, 0.0], [2.9351, 6.778323, 2.31845], [2.9351, 5.083742, 4.6369], [2.9351, 6.778323, 6.95535], [2.9351, 5.083742, 9.2738], [2.9351, 6.778323, 11.59225], [1.46755, 7.625613, 0.0], [1.46755, 9.320194, 2.31845], [1.46755, 7.625613, 4.6369], [1.46755, 9.320194, 6.95535], [1.46755, 7.625613, 9.2738], [1.46755, 9.320194, 11.59225], [8.8053, 0.0, 0.0], [8.8053, 1.694581, 2.31845], [8.8053, 0.0, 4.6369], [8.8053, 1.694581, 6.95535], [8.8053, 0.0, 9.2738], [8.8053, 1.694581, 11.59225], [7.33775, 2.541871, 0.0], [7.33775, 4.236452, 2.31845], [7.33775, 2.541871, 4.6369], [7.33775, 4.236452, 6.95535], [7.33775, 2.541871, 9.2738], [7.33775, 4.236452, 11.59225], [5.8702, 5.083742, 0.0], [5.8702, 6.778323, 2.31845], [5.8702, 5.083742, 4.6369], [5.8702, 6.778323, 6.95535], [5.8702, 5.083742, 9.2738], [5.8702, 6.778323, 11.59225], [4.40265, 7.625613, 0.0], [4.40265, 9.320194, 2.31845], [4.40265, 7.625613, 4.6369], [4.40265, 9.320194, 6.95535], [4.40265, 7.625613, 9.2738], [4.40265, 9.320194, 11.59225]]}, "relaxed_by_dft_angstrom": {"symbols": ["Ti", "Ti", "Ti", "Ti", "Ti", "Ti", "Ti", "Ti", "Ti", "Ti", "Ti", "Ti", "Ti", "Ti", "Ti", "Ti", "Ti", "Ti", "Ti", "Ti", "Ti", "Ti", "Ti", "Ti", "Ti", "Ti", "Ti", "Ti", "Ti", "Ti", "Ti", "Ti", "Ti", "Ti", "Ti", "Ti", "Ti", "Ti", "Ti", "Ti", "Ti", "Ti", "Ti", "Ti", "Ti", "Ti", "Ti", "Ti", "Ti", "Ti", "Ti", "Ti", "Ti", "Ti", "Ti", "Ti", "Ti", "Ti", "Ti", "Ti", "Ti", "Ti", "Ti", "Ti", "Ti", "Ti", "Ti", "Ti", "Ti", "Ti", "Ti", "Ti", "Ti", "Ti", "Ti", "Ti", "Ti", "Ti", "Ti", "Ti", "Ti", "Ti", "Ti", "Ti", "Ti", "Ti", "Ti", "Ti", "Ti", "Ti", "Ti", "Ti", "Ti", "Ti", "Ti", "Ti"], "cell": [[11.7404, 0.0, 0.0], [-5.8702, 10.167485, 0.0], [0.0, 0.0, 13.9107]], "positions": [[-0.0, -0.0, -0.0], [0.0, 1.694581, 2.31845], [-0.0, -0.0, 4.6369], [0.0, 1.694581, 6.95535], [-0.0, -0.0, 9.2738], [0.0, 1.694581, 11.59225], [-1.46755, 2.541871, -0.0], [-1.46755, 4.236452, 2.31845], [-1.46755, 2.541871, 4.6369], [-1.46755, 4.236452, 6.95535], [-1.46755, 2.541871, 9.2738], [-1.46755, 4.236452, 11.59225], [-2.9351, 5.083742, -0.0], [-2.9351, 6.778323, 2.31845], [-2.9351, 5.083742, 4.6369], [-2.9351, 6.778323, 6.95535], [-2.9351, 5.083742, 9.2738], [-2.9351, 6.778323, 11.59225], [-4.40265, 7.625613, -0.0], [-4.40265, 9.320194, 2.31845], [-4.40265, 7.625613, 4.6369], [-4.40265, 9.320194, 6.95535], [-4.40265, 7.625613, 9.2738], [-4.40265, 9.320194, 11.59225], [2.9351, -0.0, -0.0], [2.9351, 1.694581, 2.31845], [2.9351, -0.0, 4.6369], [2.9351, 1.694581, 6.95535], [2.9351, -0.0, 9.2738], [2.9351, 1.694581, 11.59225], [1.46755, 2.541871, -0.0], [1.46755, 4.236452, 2.31845], [1.46755, 2.541871, 4.6369], [1.46755, 4.236452, 6.95535], [1.46755, 2.541871, 9.2738], [1.46755, 4.236452, 11.59225], [-0.0, 5.083742, -0.0], [-0.0, 6.778323, 2.31845], [-0.0, 5.083742, 4.6369], [-0.0, 6.778323, 6.95535], [-0.0, 5.083742, 9.2738], [-0.0, 6.778323, 11.59225], [-1.46755, 7.625613, -0.0], [-1.46755, 9.320194, 2.31845], [-1.46755, 7.625613, 4.6369], [-1.46755, 9.320194, 6.95535], [-1.46755, 7.625613, 9.2738], [-1.46755, 9.320194, 11.59225], [5.8702, -0.0, -0.0], [5.8702, 1.694581, 2.31845], [5.8702, -0.0, 4.6369], [5.8702, 1.694581, 6.95535], [5.8702, -0.0, 9.2738], [5.8702, 1.694581, 11.59225], [4.40265, 2.541871, -0.0], [4.40265, 4.236452, 2.31845], [4.40265, 2.541871, 4.6369], [4.40265, 4.236452, 6.95535], [4.40265, 2.541871, 9.2738], [4.40265, 4.236452, 11.59225], [2.9351, 5.083742, -0.0], [2.9351, 6.778323, 2.31845], [2.9351, 5.083742, 4.6369], [2.9351, 6.778323, 6.95535], [2.9351, 5.083742, 9.2738], [2.9351, 6.778323, 11.59225], [1.46755, 7.625613, -0.0], [1.46755, 9.320194, 2.31845], [1.46755, 7.625613, 4.6369], [1.46755, 9.320194, 6.95535], [1.46755, 7.625613, 9.2738], [1.46755, 9.320194, 11.59225], [8.8053, -0.0, -0.0], [8.8053, 1.694581, 2.31845], [8.8053, -0.0, 4.6369], [8.8053, 1.694581, 6.95535], [8.8053, -0.0, 9.2738], [8.8053, 1.694581, 11.59225], [7.33775, 2.541871, -0.0], [7.33775, 4.236452, 2.31845], [7.33775, 2.541871, 4.6369], [7.33775, 4.236452, 6.95535], [7.33775, 2.541871, 9.2738], [7.33775, 4.236452, 11.59225], [5.8702, 5.083742, -0.0], [5.8702, 6.778323, 2.31845], [5.8702, 5.083742, 4.6369], [5.8702, 6.778323, 6.95535], [5.8702, 5.083742, 9.2738], [5.8702, 6.778323, 11.59225], [4.40265, 7.625613, -0.0], [4.40265, 9.320194, 2.31845], [4.40265, 7.625613, 4.6369], [4.40265, 9.320194, 6.95535], [4.40265, 7.625613, 9.2738], [4.40265, 9.320194, 11.59225]]}}, {"cell": "grain with one Al", "site": "in place of one Ti, 12 neighbours at 2.85–2.91 Å and the next at 4.15", "energy_from_the_grain_eV": 0.0, "k_mesh": [5, 5, 4], "energy_eV": -238456.3082966584, "stress_GPa": [[0.1195, -0.0, -0.0], [-0.0, 0.1195, -0.0], [-0.0, -0.0, 0.0032]], "total_site_moment_bohr_magnetons": 0.0, "start_made_by": "relaxation in the learned potential PET-MAD", "start_angstrom": {"symbols": ["Al", "Ti", "Ti", "Ti", "Ti", "Ti", "Ti", "Ti", "Ti", "Ti", "Ti", "Ti", "Ti", "Ti", "Ti", "Ti", "Ti", "Ti", "Ti", "Ti", "Ti", "Ti", "Ti", "Ti", "Ti", "Ti", "Ti", "Ti", "Ti", "Ti", "Ti", "Ti", "Ti", "Ti", "Ti", "Ti", "Ti", "Ti", "Ti", "Ti", "Ti", "Ti", "Ti", "Ti", "Ti", "Ti", "Ti", "Ti", "Ti", "Ti", "Ti", "Ti", "Ti", "Ti", "Ti", "Ti", "Ti", "Ti", "Ti", "Ti", "Ti", "Ti", "Ti", "Ti", "Ti", "Ti", "Ti", "Ti", "Ti", "Ti", "Ti", "Ti", "Ti", "Ti", "Ti", "Ti", "Ti", "Ti", "Ti", "Ti", "Ti", "Ti", "Ti", "Ti", "Ti", "Ti", "Ti", "Ti", "Ti", "Ti", "Ti", "Ti", "Ti", "Ti", "Ti", "Ti"], "cell": [[11.7404, 0.0, 0.0], [-5.8702, 10.167485, 0.0], [0.0, 0.0, 13.9107]], "positions": [[0.000944, 0.003896, 0.004883], [0.000944, 1.675308, 2.308176], [0.000944, 0.003896, 4.61619], [0.000944, 1.698341, 6.960233], [0.000944, 0.003896, 9.304276], [0.000944, 1.675308, 11.61229], [-1.487653, 2.502555, 0.004883], [-1.461641, 4.229554, 2.315515], [-1.460669, 2.545321, 4.638429], [-1.466489, 4.241131, 6.960233], [-1.460669, 2.545321, 9.282038], [-1.461641, 4.229554, 11.604951], [-2.927095, 5.091715, 0.004883], [-2.941021, 6.791916, 2.315515], [-2.935175, 5.08705, 4.636128], [-2.93342, 6.781929, 6.960233], [-2.935175, 5.08705, 9.284339], [-2.941021, 6.791916, 11.604951], [-4.449652, 7.632889, 0.004883], [-4.421771, 9.335675, 2.308176], [-4.399124, 7.634875, 4.638429], [-4.401824, 9.324159, 6.960233], [-4.399124, 7.634875, 9.282038], [-4.421771, 9.335675, 11.61229], [2.909145, 0.043729, 0.004883], [2.959913, 1.712258, 2.343965], [2.932689, -0.001022, 4.638429], [2.932355, 1.696347, 6.960233], [2.932689, -0.001022, 9.282038], [2.959913, 1.712258, 11.576501], [1.489541, 2.502555, 0.004883], [1.463529, 4.229554, 2.315515], [1.462557, 2.545321, 4.638429], [1.468377, 4.241131, 6.960233], [1.462557, 2.545321, 9.282038], [1.463529, 4.229554, 11.604951], [0.000944, 5.056669, 0.004883], [0.000944, 6.782219, 2.304358], [0.000944, 5.088768, 4.635087], [0.000944, 6.782219, 6.960233], [0.000944, 5.088768, 9.285379], [0.000944, 6.782219, 11.616108], [-1.493427, 7.644995, 0.004883], [-1.478436, 9.325188, 2.315515], [-1.465627, 7.628945, 4.635087], [-1.465987, 9.323598, 6.960233], [-1.465627, 7.628945, 9.285379], [-1.478436, 9.325188, 11.604951], [5.871144, -0.004257, 0.004883], [5.871144, 1.69864, 2.319358], [5.871144, 0.005073, 4.636128], [5.871144, 1.694663, 6.960233], [5.871144, 0.005073, 9.284339], [5.871144, 1.69864, 11.601109], [4.39135, 2.538698, 0.004883], [4.403735, 4.240267, 2.319358], [4.408707, 2.548719, 4.651246], [4.400291, 4.242255, 6.960233], [4.408707, 2.548719, 9.26922], [4.403735, 4.240267, 11.601109], [2.928983, 5.091715, 0.004883], [2.94291, 6.791916, 2.315515], [2.937063, 5.08705, 4.636128], [2.935308, 6.781929, 6.960233], [2.937063, 5.08705, 9.284339], [2.94291, 6.791916, 11.604951], [1.495315, 7.644995, 0.004883], [1.480324, 9.325188, 2.315515], [1.467516, 7.628945, 4.635087], [1.467875, 9.323598, 6.960233], [1.467516, 7.628945, 9.285379], [1.480324, 9.325188, 11.604951], [8.833143, 0.043729, 0.004883], [8.782375, 1.712258, 2.343965], [8.809599, -0.001022, 4.638429], [8.809933, 1.696347, 6.960233], [8.809599, -0.001022, 9.282038], [8.782375, 1.712258, 11.576501], [7.350938, 2.538698, 0.004883], [7.338553, 4.240267, 2.319358], [7.333581, 2.548719, 4.651246], [7.341997, 4.242255, 6.960233], [7.333581, 2.548719, 9.26922], [7.338553, 4.240267, 11.601109], [5.871144, 5.101777, 0.004883], [5.871144, 6.754658, 2.343965], [5.871144, 5.081735, 4.651246], [5.871144, 6.786479, 6.960233], [5.871144, 5.081735, 9.26922], [5.871144, 6.754658, 11.576501], [4.45154, 7.632889, 0.004883], [4.423659, 9.335675, 2.308176], [4.401012, 7.634875, 4.638429], [4.403712, 9.324159, 6.960233], [4.401012, 7.634875, 9.282038], [4.423659, 9.335675, 11.61229]]}, "relaxed_by_dft_angstrom": {"symbols": ["Al", "Ti", "Ti", "Ti", "Ti", "Ti", "Ti", "Ti", "Ti", "Ti", "Ti", "Ti", "Ti", "Ti", "Ti", "Ti", "Ti", "Ti", "Ti", "Ti", "Ti", "Ti", "Ti", "Ti", "Ti", "Ti", "Ti", "Ti", "Ti", "Ti", "Ti", "Ti", "Ti", "Ti", "Ti", "Ti", "Ti", "Ti", "Ti", "Ti", "Ti", "Ti", "Ti", "Ti", "Ti", "Ti", "Ti", "Ti", "Ti", "Ti", "Ti", "Ti", "Ti", "Ti", "Ti", "Ti", "Ti", "Ti", "Ti", "Ti", "Ti", "Ti", "Ti", "Ti", "Ti", "Ti", "Ti", "Ti", "Ti", "Ti", "Ti", "Ti", "Ti", "Ti", "Ti", "Ti", "Ti", "Ti", "Ti", "Ti", "Ti", "Ti", "Ti", "Ti", "Ti", "Ti", "Ti", "Ti", "Ti", "Ti", "Ti", "Ti", "Ti", "Ti", "Ti", "Ti"], "cell": [[11.7404, 0.0, 0.0], [-5.8702, 10.167485, 0.0], [0.0, 0.0, 13.9107]], "positions": [[0.000944, 0.003896, 0.004883], [0.000944, 1.672101, 2.312092], [0.000944, 0.003896, 4.61866], [0.000944, 1.699729, 6.960233], [0.000944, 0.003896, 9.301806], [0.000944, 1.672101, 11.608375], [-1.475453, 2.509036, 0.004883], [-1.462157, 4.233631, 2.319044], [-1.460127, 2.544891, 4.6373], [-1.468655, 4.241042, 6.960233], [-1.460127, 2.544891, 9.283166], [-1.462157, 4.233631, 11.601422], [-2.93757, 5.085667, 0.004883], [-2.937749, 6.789431, 2.319044], [-2.934206, 5.08761, 4.635687], [-2.93458, 6.780097, 6.960233], [-2.934206, 5.08761, 9.284779], [-2.937749, 6.789431, 11.601422], [-4.43794, 7.640214, 0.004883], [-4.424549, 9.337279, 2.312092], [-4.399225, 7.635559, 4.6373], [-4.400622, 9.323465, 6.960233], [-4.399225, 7.635559, 9.283166], [-4.424549, 9.337279, 11.608375], [2.908657, 0.029923, 0.004883], [2.965654, 1.715572, 2.344775], [2.932046, -0.001277, 4.6373], [2.92739, 1.69348, 6.960233], [2.932046, -0.001277, 9.283166], [2.965654, 1.715572, 11.575691], [1.477341, 2.509036, 0.004883], [1.464045, 4.233631, 2.319044], [1.462015, 2.544891, 4.6373], [1.470543, 4.241042, 6.960233], [1.462015, 2.544891, 9.283166], [1.464045, 4.233631, 11.601422], [0.000944, 5.0781, 0.004883], [0.000944, 6.782219, 2.315319], [0.000944, 5.089697, 4.640262], [0.000944, 6.782219, 6.960233], [0.000944, 5.089697, 9.280204], [0.000944, 6.782219, 11.605147], [-1.474866, 7.634279, 0.004883], [-1.474648, 9.323596, 2.319044], [-1.464823, 7.628481, 4.640262], [-1.46498, 9.325518, 6.960233], [-1.464823, 7.628481, 9.280204], [-1.474648, 9.323596, 11.601422], [5.871144, 0.007838, 0.004883], [5.871144, 1.706318, 2.329979], [5.871144, 0.003954, 4.635687], [5.871144, 1.692732, 6.960233], [5.871144, 0.003954, 9.284779], [5.871144, 1.706318, 11.590488], [4.408253, 2.548457, 0.004883], [4.410385, 4.236428, 2.329979], [4.405976, 2.547142, 4.654023], [4.398619, 4.24322, 6.960233], [4.405976, 2.547142, 9.266443], [4.410385, 4.236428, 11.590488], [2.939458, 5.085667, 0.004883], [2.939637, 6.789431, 2.319044], [2.936094, 5.08761, 4.635687], [2.936468, 6.780097, 6.960233], [2.936094, 5.08761, 9.284779], [2.939637, 6.789431, 11.601422], [1.476754, 7.634279, 0.004883], [1.476536, 9.323596, 2.319044], [1.466711, 7.628481, 4.640262], [1.466868, 9.325518, 6.960233], [1.466711, 7.628481, 9.280204], [1.476536, 9.323596, 11.601422], [8.833631, 0.029923, 0.004883], [8.776634, 1.715572, 2.344775], [8.810243, -0.001277, 4.6373], [8.814898, 1.69348, 6.960233], [8.810243, -0.001277, 9.283166], [8.776634, 1.715572, 11.575691], [7.334036, 2.548457, 0.004883], [7.331903, 4.236428, 2.329979], [7.336313, 2.547142, 4.654023], [7.343669, 4.24322, 6.960233], [7.336313, 2.547142, 9.266443], [7.331903, 4.236428, 11.590488], [5.871144, 5.082259, 0.004883], [5.871144, 6.748029, 2.344775], [5.871144, 5.084889, 4.654023], [5.871144, 6.792212, 6.960233], [5.871144, 5.084889, 9.266443], [5.871144, 6.748029, 11.575691], [4.439828, 7.640214, 0.004883], [4.426437, 9.337279, 2.312092], [4.401113, 7.635559, 4.6373], [4.40251, 9.323465, 6.960233], [4.401113, 7.635559, 9.283166], [4.426437, 9.337279, 11.608375]]}}, {"cell": "close-packed stack, pure, with no fault", "k_mesh": [15, 15, 6], "energy_eV": -60104.81700104462, "stress_GPa": [[-0.0911, -0.0, 0.0], [-0.0, -0.0911, 0.0], [0.0, 0.0, -0.0926]], "total_site_moment_bohr_magnetons": 0.0, "start_made_by": "the ideal lattice", "start_angstrom": {"symbols": ["Ti", "Ti", "Ti", "Ti", "Ti", "Ti", "Ti", "Ti", "Ti", "Ti", "Ti", "Ti", "Ti", "Ti", "Ti", "Ti", "Ti", "Ti", "Ti", "Ti", "Ti", "Ti", "Ti", "Ti"], "cell": [[5.87, 0.0, 0.0], [2.935, 5.083569, 0.0], [0.0, 0.0, 13.911]], "positions": [[0.0, 0.0, 0.0], [7.3375, 4.236308, 2.3185], [1.4675, 2.541785, 0.0], [5.87, 1.694523, 2.3185], [2.935, 0.0, 0.0], [4.4025, 4.236308, 2.3185], [4.4025, 2.541785, 0.0], [2.935, 1.694523, 2.3185], [0.0, 0.0, 4.637], [7.3375, 4.236308, 6.9555], [1.4675, 2.541785, 4.637], [5.87, 1.694523, 6.9555], [2.935, 0.0, 4.637], [4.4025, 4.236308, 6.9555], [4.4025, 2.541785, 4.637], [2.935, 1.694523, 6.9555], [0.0, 0.0, 9.274], [7.3375, 4.236308, 11.5925], [1.4675, 2.541785, 9.274], [5.87, 1.694523, 11.5925], [2.935, 0.0, 9.274], [4.4025, 4.236308, 11.5925], [4.4025, 2.541785, 9.274], [2.935, 1.694523, 11.5925]]}, "relaxed_by_dft_angstrom": {"symbols": ["Ti", "Ti", "Ti", "Ti", "Ti", "Ti", "Ti", "Ti", "Ti", "Ti", "Ti", "Ti", "Ti", "Ti", "Ti", "Ti", "Ti", "Ti", "Ti", "Ti", "Ti", "Ti", "Ti", "Ti"], "cell": [[5.87, 0.0, 0.0], [2.935, 5.083569, 0.0], [0.0, 0.0, 13.911]], "positions": [[-0.0, 0.0, 0.0], [7.3375, 4.236308, 2.3185], [1.4675, 2.541785, 0.0], [5.87, 1.694523, 2.3185], [2.935, 0.0, 0.0], [4.4025, 4.236308, 2.3185], [4.4025, 2.541785, 0.0], [2.935, 1.694523, 2.3185], [-0.0, 0.0, 4.637], [7.3375, 4.236308, 6.9555], [1.4675, 2.541785, 4.637], [5.87, 1.694523, 6.9555], [2.935, 0.0, 4.637], [4.4025, 4.236308, 6.9555], [4.4025, 2.541785, 4.637], [2.935, 1.694523, 6.9555], [-0.0, 0.0, 9.274], [7.3375, 4.236308, 11.5925], [1.4675, 2.541785, 9.274], [5.87, 1.694523, 11.5925], [2.935, 0.0, 9.274], [4.4025, 4.236308, 11.5925], [4.4025, 2.541785, 9.274], [2.935, 1.694523, 11.5925]]}}, {"cell": "close-packed stack, pure, with a fault", "k_mesh": [15, 15, 6], "energy_eV": -60104.166062664975, "stress_GPa": [[0.0061, 0.0, -0.0003], [0.0, 0.0061, 0.0002], [-0.0003, 0.0002, -1.2946]], "total_site_moment_bohr_magnetons": 0.0, "start_made_by": "the ideal lattice", "start_angstrom": {"symbols": ["Ti", "Ti", "Ti", "Ti", "Ti", "Ti", "Ti", "Ti", "Ti", "Ti", "Ti", "Ti", "Ti", "Ti", "Ti", "Ti", "Ti", "Ti", "Ti", "Ti", "Ti", "Ti", "Ti", "Ti"], "cell": [[5.87, 0.0, 0.0], [2.935, 5.083569, 0.0], [-1.4675, 0.847262, 13.911]], "positions": [[0.0, 0.0, 0.0], [7.3375, 4.236308, 2.3185], [1.4675, 2.541785, 0.0], [5.87, 1.694523, 2.3185], [2.935, 0.0, 0.0], [4.4025, 4.236308, 2.3185], [4.4025, 2.541785, 0.0], [2.935, 1.694523, 2.3185], [2.935, 5.083569, 4.637], [1.4675, 4.236308, 6.9555], [1.4675, 2.541785, 4.637], [-0.0, 1.694523, 6.9555], [5.87, 5.083569, 4.637], [4.4025, 4.236308, 6.9555], [4.4025, 2.541785, 4.637], [2.935, 1.694523, 6.9555], [2.935, 5.083569, 9.274], [1.4675, 4.236308, 11.5925], [1.4675, 2.541785, 9.274], [-0.0, 1.694523, 11.5925], [5.87, 5.083569, 9.274], [4.4025, 4.236308, 11.5925], [4.4025, 2.541785, 9.274], [2.935, 1.694523, 11.5925]]}, "relaxed_by_dft_angstrom": {"symbols": ["Ti", "Ti", "Ti", "Ti", "Ti", "Ti", "Ti", "Ti", "Ti", "Ti", "Ti", "Ti", "Ti", "Ti", "Ti", "Ti", "Ti", "Ti", "Ti", "Ti", "Ti", "Ti", "Ti", "Ti"], "cell": [[5.87, 0.0, 0.0], [2.935, 5.083569, 0.0], [-1.4675, 0.847262, 13.911]], "positions": [[0.000113, -6.5e-05, 0.008602], [7.337815, 4.236126, 2.331054], [1.467613, 2.541719, 0.008602], [5.870315, 1.694342, 2.331054], [2.935113, -6.5e-05, 0.008602], [4.402815, 4.236126, 2.331054], [4.402613, 2.541719, 0.008602], [2.935315, 1.694342, 2.331054], [2.935317, 5.083386, 4.650367], [1.467183, 4.236491, 6.942133], [1.467817, 2.541601, 4.650367], [-0.000317, 1.694707, 6.942133], [5.870317, 5.083386, 4.650367], [4.402183, 4.236491, 6.942133], [4.402817, 2.541601, 4.650367], [2.934683, 1.694707, 6.942133], [2.934685, 5.083751, 9.261446], [1.467387, 4.236373, 11.583898], [1.467185, 2.541966, 9.261446], [-0.000113, 1.694589, 11.583898], [5.869685, 5.083751, 9.261446], [4.402387, 4.236373, 11.583898], [4.402185, 2.541966, 9.261446], [2.934887, 1.694589, 11.583898]]}}, {"cell": "close-packed stack, one Al, with no fault", "k_mesh": [15, 15, 6], "energy_eV": -58141.846772496734, "stress_GPa": [[0.0518, 0.0, 0.0], [0.0, 0.0518, 0.0], [0.0, 0.0, -0.2579]], "total_site_moment_bohr_magnetons": 0.0, "start_made_by": "the ideal lattice", "start_angstrom": {"symbols": ["Al", "Ti", "Ti", "Ti", "Ti", "Ti", "Ti", "Ti", "Ti", "Ti", "Ti", "Ti", "Ti", "Ti", "Ti", "Ti", "Ti", "Ti", "Ti", "Ti", "Ti", "Ti", "Ti", "Ti"], "cell": [[5.86, 0.0, 0.0], [2.93, 5.074909, 0.0], [0.0, 0.0, 13.884]], "positions": [[0.0, 0.0, 0.0], [7.325, 4.229091, 2.314], [1.465, 2.537454, 0.0], [5.86, 1.691636, 2.314], [2.93, 0.0, 0.0], [4.395, 4.229091, 2.314], [4.395, 2.537454, 0.0], [2.93, 1.691636, 2.314], [0.0, 0.0, 4.628], [7.325, 4.229091, 6.942], [1.465, 2.537454, 4.628], [5.86, 1.691636, 6.942], [2.93, 0.0, 4.628], [4.395, 4.229091, 6.942], [4.395, 2.537454, 4.628], [2.93, 1.691636, 6.942], [0.0, 0.0, 9.256], [7.325, 4.229091, 11.57], [1.465, 2.537454, 9.256], [5.86, 1.691636, 11.57], [2.93, 0.0, 9.256], [4.395, 4.229091, 11.57], [4.395, 2.537454, 9.256], [2.93, 1.691636, 11.57]]}, "relaxed_by_dft_angstrom": {"symbols": ["Al", "Ti", "Ti", "Ti", "Ti", "Ti", "Ti", "Ti", "Ti", "Ti", "Ti", "Ti", "Ti", "Ti", "Ti", "Ti", "Ti", "Ti", "Ti", "Ti", "Ti", "Ti", "Ti", "Ti"], "cell": [[5.86, 0.0, 0.0], [2.93, 5.074909, 0.0], [0.0, 0.0, 13.884]], "positions": [[-0.0, -0.0, -0.0], [7.334451, 4.234547, 2.293962], [1.493867, 2.520788, 0.0], [5.86, 1.680723, 2.293962], [2.93, 0.033332, 0.0], [4.385549, 4.234547, 2.293962], [4.366133, 2.520788, -0.0], [2.93, 1.691636, 2.372604], [-0.0, -0.0, 4.585289], [7.331584, 4.232892, 6.942], [1.454901, 2.543285, 4.628278], [5.86, 1.684033, 6.942], [2.93, -0.011662, 4.628278], [4.388416, 4.232892, 6.942], [4.405099, 2.543285, 4.628278], [2.93, 1.691636, 6.942], [-0.0, -0.0, 9.298711], [7.334451, 4.234547, 11.590038], [1.454901, 2.543285, 9.255722], [5.86, 1.680723, 11.590038], [2.93, -0.011662, 9.255722], [4.385549, 4.234547, 11.590038], [4.405099, 2.543285, 9.255722], [2.93, 1.691636, 11.511396]]}}, {"cell": "close-packed stack, one Al in layer 1 from a fault", "k_mesh": [15, 15, 6], "energy_eV": -58141.40113986477, "stress_GPa": [[0.4177, 0.0031, -0.0205], [0.0031, 0.4214, 0.0118], [-0.0205, 0.0118, -1.3422]], "total_site_moment_bohr_magnetons": 0.0, "start_made_by": "the ideal lattice", "start_angstrom": {"symbols": ["Al", "Ti", "Ti", "Ti", "Ti", "Ti", "Ti", "Ti", "Ti", "Ti", "Ti", "Ti", "Ti", "Ti", "Ti", "Ti", "Ti", "Ti", "Ti", "Ti", "Ti", "Ti", "Ti", "Ti"], "cell": [[5.86, 0.0, 0.0], [2.93, 5.074909, 0.0], [-1.465, 0.845818, 13.884]], "positions": [[0.0, 0.0, 0.0], [7.325, 4.229091, 2.314], [1.465, 2.537454, 0.0], [5.86, 1.691636, 2.314], [2.93, 0.0, 0.0], [4.395, 4.229091, 2.314], [4.395, 2.537454, 0.0], [2.93, 1.691636, 2.314], [2.93, 5.074909, 4.628], [1.465, 4.229091, 6.942], [1.465, 2.537454, 4.628], [-0.0, 1.691636, 6.942], [5.86, 5.074909, 4.628], [4.395, 4.229091, 6.942], [4.395, 2.537454, 4.628], [2.93, 1.691636, 6.942], [2.93, 5.074909, 9.256], [1.465, 4.229091, 11.57], [1.465, 2.537454, 9.256], [-0.0, 1.691636, 11.57], [5.86, 5.074909, 9.256], [4.395, 4.229091, 11.57], [4.395, 2.537454, 9.256], [2.93, 1.691636, 11.57]]}, "relaxed_by_dft_angstrom": {"symbols": ["Al", "Ti", "Ti", "Ti", "Ti", "Ti", "Ti", "Ti", "Ti", "Ti", "Ti", "Ti", "Ti", "Ti", "Ti", "Ti", "Ti", "Ti", "Ti", "Ti", "Ti", "Ti", "Ti", "Ti"], "cell": [[5.86, 0.0, 0.0], [2.93, 5.074909, 0.0], [-1.465, 0.845818, 13.884]], "positions": [[-0.000596, 0.000344, -0.015125], [7.337871, 4.233957, 2.30379], [1.475143, 2.531598, 0.022212], [5.862221, 1.678056, 2.30379], [2.929717, 0.010159, 0.021205], [4.383943, 4.235475, 2.297655], [4.38606, 2.53262, 0.021205], [2.930049, 1.691608, 2.418619], [2.931063, 5.074295, 4.574822], [1.470026, 4.230714, 6.928135], [1.453105, 2.544322, 4.649333], [0.001107, 1.686472, 6.928135], [5.860119, 5.061245, 4.640589], [4.390891, 4.231463, 6.905039], [4.406893, 2.544184, 4.640589], [2.92823, 1.692658, 6.95142], [2.916642, 5.082621, 9.244703], [1.465242, 4.227075, 11.579283], [1.464311, 2.537852, 9.2947], [0.001866, 1.692434, 11.579283], [5.873842, 5.084413, 9.251894], [4.393635, 4.229879, 11.459895], [4.39369, 2.520715, 9.251894], [2.92493, 1.694563, 11.586937]]}}, {"cell": "close-packed stack, one Al in layer 2 from a fault", "k_mesh": [15, 15, 6], "energy_eV": -58141.35437063539, "stress_GPa": [[0.2154, 0.0042, -0.0001], [0.0042, 0.2202, 0.0001], [-0.0001, 0.0001, -1.3153]], "total_site_moment_bohr_magnetons": 0.0, "start_made_by": "the ideal lattice", "start_angstrom": {"symbols": ["Ti", "Al", "Ti", "Ti", "Ti", "Ti", "Ti", "Ti", "Ti", "Ti", "Ti", "Ti", "Ti", "Ti", "Ti", "Ti", "Ti", "Ti", "Ti", "Ti", "Ti", "Ti", "Ti", "Ti"], "cell": [[5.86, 0.0, 0.0], [2.93, 5.074909, 0.0], [-1.465, 0.845818, 13.884]], "positions": [[0.0, 0.0, 0.0], [7.325, 4.229091, 2.314], [1.465, 2.537454, 0.0], [5.86, 1.691636, 2.314], [2.93, 0.0, 0.0], [4.395, 4.229091, 2.314], [4.395, 2.537454, 0.0], [2.93, 1.691636, 2.314], [2.93, 5.074909, 4.628], [1.465, 4.229091, 6.942], [1.465, 2.537454, 4.628], [-0.0, 1.691636, 6.942], [5.86, 5.074909, 4.628], [4.395, 4.229091, 6.942], [4.395, 2.537454, 4.628], [2.93, 1.691636, 6.942], [2.93, 5.074909, 9.256], [1.465, 4.229091, 11.57], [1.465, 2.537454, 9.256], [-0.0, 1.691636, 11.57], [5.86, 5.074909, 9.256], [4.395, 4.229091, 11.57], [4.395, 2.537454, 9.256], [2.93, 1.691636, 11.57]]}, "relaxed_by_dft_angstrom": {"symbols": ["Ti", "Al", "Ti", "Ti", "Ti", "Ti", "Ti", "Ti", "Ti", "Ti", "Ti", "Ti", "Ti", "Ti", "Ti", "Ti", "Ti", "Ti", "Ti", "Ti", "Ti", "Ti", "Ti", "Ti"], "cell": [[5.86, 0.0, 0.0], [2.93, 5.074909, 0.0], [-1.465, 0.845818, 13.884]], "positions": [[-0.006118, -0.004113, 0.025964], [7.325452, 4.22883, 2.309136], [1.465503, 2.544809, 0.025964], [5.825267, 1.711689, 2.335574], [2.937341, -0.004238, 0.026119], [4.395467, 4.18909, 2.334045], [4.39468, 2.537639, -0.055045], [2.964875, 1.711232, 2.334045], [2.916833, 5.067833, 4.616723], [1.466487, 4.228232, 6.883183], [1.464545, 2.552395, 4.616723], [0.010132, 1.685787, 6.93782], [5.872631, 5.067617, 4.614834], [4.392322, 4.240056, 6.9301], [4.394832, 2.537552, 4.698206], [2.919164, 1.688473, 6.9301], [2.92664, 5.081301, 9.245508], [1.453494, 4.235734, 11.555021], [1.457784, 2.537168, 9.245508], [-0.00064, 1.692005, 11.626715], [5.862511, 5.073459, 9.23005], [4.406395, 4.23358, 11.559178], [4.402594, 2.53307, 9.25535], [2.931809, 1.679523, 11.559178]]}}, {"cell": "close-packed stack, one Al in layer 3 from a fault", "k_mesh": [15, 15, 6], "energy_eV": -58141.194042744, "stress_GPa": [[0.1432, -0.0042, -0.0073], [-0.0042, 0.1384, 0.0042], [-0.0073, 0.0042, -1.4631]], "total_site_moment_bohr_magnetons": 0.0, "start_made_by": "the ideal lattice", "start_angstrom": {"symbols": ["Ti", "Ti", "Ti", "Ti", "Ti", "Ti", "Ti", "Ti", "Al", "Ti", "Ti", "Ti", "Ti", "Ti", "Ti", "Ti", "Ti", "Ti", "Ti", "Ti", "Ti", "Ti", "Ti", "Ti"], "cell": [[5.86, 0.0, 0.0], [2.93, 5.074909, 0.0], [-1.465, 0.845818, 13.884]], "positions": [[0.0, 0.0, 0.0], [7.325, 4.229091, 2.314], [1.465, 2.537454, 0.0], [5.86, 1.691636, 2.314], [2.93, 0.0, 0.0], [4.395, 4.229091, 2.314], [4.395, 2.537454, 0.0], [2.93, 1.691636, 2.314], [2.93, 5.074909, 4.628], [1.465, 4.229091, 6.942], [1.465, 2.537454, 4.628], [-0.0, 1.691636, 6.942], [5.86, 5.074909, 4.628], [4.395, 4.229091, 6.942], [4.395, 2.537454, 4.628], [2.93, 1.691636, 6.942], [2.93, 5.074909, 9.256], [1.465, 4.229091, 11.57], [1.465, 2.537454, 9.256], [-0.0, 1.691636, 11.57], [5.86, 5.074909, 9.256], [4.395, 4.229091, 11.57], [4.395, 2.537454, 9.256], [2.93, 1.691636, 11.57]]}, "relaxed_by_dft_angstrom": {"symbols": ["Ti", "Ti", "Ti", "Ti", "Ti", "Ti", "Ti", "Ti", "Al", "Ti", "Ti", "Ti", "Ti", "Ti", "Ti", "Ti", "Ti", "Ti", "Ti", "Ti", "Ti", "Ti", "Ti", "Ti"], "cell": [[5.86, 0.0, 0.0], [2.93, 5.074909, 0.0], [-1.465, 0.845818, 13.884]], "positions": [[-0.000463, 0.000267, 0.060485], [7.336309, 4.233432, 2.343597], [1.455683, 2.542833, -0.001377], [5.861894, 1.679672, 2.343597], [2.930128, -0.010448, 0.002957], [4.384368, 4.235229, 2.344134], [4.404112, 2.542568, 0.002957], [2.928861, 1.692294, 2.270721], [2.929057, 5.075453, 4.630384], [1.477897, 4.234841, 6.911729], [1.494499, 2.520423, 4.641042], [0.001469, 1.677592, 6.911729], [5.85951, 5.108887, 4.640595], [4.382584, 4.236259, 6.908966], [4.365329, 2.520889, 4.640595], [2.92923, 1.692081, 6.991518], [2.927611, 5.076288, 9.197816], [1.468972, 4.237306, 11.563431], [1.454619, 2.543448, 9.253488], [-0.005129, 1.684088, 11.563431], [5.862487, 5.065026, 9.247311], [4.391135, 4.231322, 11.541756], [4.404803, 2.540242, 9.247311], [2.935035, 1.688729, 11.581826]]}}], "run_times": ["r²SCAN lattice constants in the DFT code (2 atoms): 86 s on 16 vCPUs (Intel Xeon).", "r²SCAN equation of state in the DFT code (2 atoms): 23 s on 16 vCPUs (Intel Xeon).", "vibrations with the learned potential PET-MAD (96 atoms): 45 s on 16 vCPUs (AMD EPYC).", "search for sites, and vibrations, with the learned potential PET-MAD (96 atoms): 87 s on 16 vCPUs (Intel Xeon).", "r²SCAN relaxation, 4 runs (24 to 96 atoms): 23 to 619 s each on 16 vCPUs (AMD EPYC, Intel Xeon).", "r²SCAN relaxation, 4 runs (24 atoms): 325 to 944 s each on 60 vCPUs (AMD EPYC).", "search for states of lower symmetry with the learned potential PET-MAD (24 atoms): 18 s on 16 vCPUs (Intel Xeon)."]}